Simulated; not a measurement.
{"formula": "La2Au4ZnGe3", "space_group": "P-4m2", "property": "plasma frequency and Fermi velocity", "method": {"name": "r²SCAN", "program": "The DFT code and BoltzTraP2 26.3.1", "known_error": "In our tests on 28 metals, its plasma frequencies missed the measured ones by 13% in the median and were mostly too high, most of all in the magnets Fe and FeSn, at 1.7 and 2.6 times the measured."}, "notes": ["BoltzTraP2 interpolated the bands from 252 irreducible k-points. The sums over the Fermi surface are at 300 K, without spin–orbit coupling. The plasma frequency is Drude's, unscreened. All electrons are taken to have one mean free path λ, which isn't calculated. Correlations that make electrons heavier are left out."], "structure": {"cell": {"a": 4.42, "c": 10.646}, "sites": [["La", "2g", 0, 0.5, 0.2453], ["Au", "1a", 0, 0, 0], ["Au", "1b", 0.5, 0.5, 0], ["Au", "2g", 0, 0.5, 0.628], ["Zn", "1c", 0.5, 0.5, 0.5], ["Ge", "1d", 0, 0, 0.5], ["Ge", "2g", 0, 0.5, 0.8638]], "relaxed_in": "r²SCAN", "starting_structure": "a calculated one from the Alexandria database"}, "values": {"plasma_frequency_eV": 4.39, "rms_fermi_velocity_1e5_m_per_s": 6.58, "resistivity_times_mean_free_path_1e-16_ohm_m2": 18.1, "lowest_plasma_frequency_eV": 3.69, "highest_plasma_frequency_eV": 4.7, "resistivity_times_mean_free_path_along_best_axis_1e-16_ohm_m2": 15.4, "resistivity_times_mean_free_path_along_worst_axis_1e-16_ohm_m2": 27.7}, "ground_state": {"method": "r²SCAN", "program": "dft", "energy_above_hull_meV_per_atom": 0, "magnetic_order": "none"}, "notes_on_the_results": {"notes": ["The plasma frequency is 4.70 eV in the ab plane and 3.69 along c, with a root mean square of 4.39. On their own k-mesh, these sums have 0.35 states per eV and atom at the Fermi level.", "The resistivity times λ is 15.4 × 10⁻¹⁶ Ω m² in the ab plane and 27.7 along c, with a harmonic mean of 18.1."]}, "run_times": {"this_property": ["r²SCAN single point with band energies (10 atoms, 256 k-points, bands at 50 k-points): 31 s on 4 vCPUs (AMD EPYC).", "r²SCAN single point with band energies, 4 runs (10 atoms, 256 k-points): from 10 s (bands at 105 k-points) to 36 s (bands at 320 k-points) on 16 vCPUs (AMD EPYC), summing to 1.8 min.", "BoltzTraP2, band interpolation and Boltzmann transport, 3 runs (10 atoms, 5 bands): from 7 s (50 irreducible k-points) to 9 s (252 irreducible k-points) on 4 vCPUs (AMD EPYC), summing to 24 s.", "Together these used 32 vCPU-minutes."]}}